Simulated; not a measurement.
{"material": "amorphous SiO₂/largely crystalline HfO₂ with an oxide layer of 50% Nd and 50% W", "family": "dipole layers between amorphous silica and largely crystalline hafnia", "design": {"dopant": "W", "codopant": "Nd", "share": 50}, "added_cations_1e14_per_cm2": {"Nd": 3.63, "W": 3.63}, "method": "Learned potentials made this structure. NEP89 quenched the two films, and PET-MAD relaxed them, and then, with every mass set to 25 u, melted the middle of the stack at 5000 K, held it at 3200 K for 4.5 ps, cooled it to 1400 K in 9 ps and then to 100 K, and relaxed it. r²SCAN in our DFT code at 500 eV (PAW, Γ point, dipole correction) then relaxed it for up to 12 steps, towards 0.12 eV/Å. Atoms tagged 0 stayed where the potentials put them, and those tagged 2 moved as one body. The undoped stacks' and crystalline oxides' values were calculated beforehand in our DFT code, with the same PAW files. A threshold shift is the vacuum step of a blank, which is the same stack with a layer of HfO₂, less this stack's. The learned potential is poor for open 4f shells, so it melted La in place of Nd, and only the DFT relaxation tells the two apart. There Nd is trivalent, with its 4f electrons held in the core, so their levels are left out of the gap.", "check_against_measurements": "This method missed its check: for six elements, differences between mean shifts were 0.32 V off, where 0.25 was allowed and predicting no change gives 0.44. That supports a large change's direction, and not its size. The other quantities are unchecked. No measured shift was compared for Nd. No measured shift was compared for W.", "limits": "There is no silicon channel, gate metal or fixed charge, and the layer was put at the interface by hand. The potentials have no explicit long-range electrostatics. PET-MAD's energies favour large dipoles more than r²SCAN's do, so it probably exaggerates differences between layers. The slab's free faces can set its gap. The melt's height is fixed by an assumed volume for each oxide, which the added thickness mostly repeats.", "note": "This is one small glass. Its step scatters from glass to glass by 0.6 to 1.2 V, depending on the layer, so only the mean of many is a prediction. A state's shares are as our DFT code divides it among the atoms, and another division would give other shares.", "caution": "Some of these results are doubtful; see the notes after them.", "zero_of_the_shifts": "The blank only adds HfO₂ to HfO₂, which should shift nothing, yet its vacuum step lies 0.26 ± 0.05 V from that of the stack with no layer, for an unknown cause. So the zero of these shifts is unsure by about that much, and those from the blank were mostly more negative than the measured ones.", "threshold_shift_of_all_cells_V": {"mean": -0.322, "standard_error": 0.081, "cells": 128, "mean_from_the_stack_with_no_layer": -0.058}, "r2SCAN": {"vacuum_step_hafnia_less_silica_eV": -0.099, "slab_gap_eV": 2.588, "highest_filled_state_shares": {"Si": 0.0, "O": 0.95, "Hf": 0.05, "W": 0.0, "Nd": 0.0}, "lowest_empty_state_shares": {"Si": 0.0, "O": 0.39, "Hf": 0.01, "W": 0.54, "Nd": 0.06}, "threshold_shift_V": -1.375, "largest_force_left_eV_per_angstrom": 1.351, "dopants": {"Nd": {"effective_coordination_number": 4.31, "oxygen_bond_angstrom": 2.32, "share_of_its_oxygens_on_Si": 0.27, "share_of_its_oxygens_on_Hf": 0.27}, "W": {"effective_coordination_number": 4.21, "oxygen_bond_angstrom": 1.806, "share_of_its_oxygens_on_Si": 0.12, "share_of_its_oxygens_on_Hf": 0.41}}, "Si_O_Si_bridges": 45, "oxygens_on_one_Si": 6, "O_O_bonds": 0}, "structure_from_the_learned_potentials": {"cell_angstrom": [10.5, 10.5, 30.0], "elements": "Si Si O O O O O Si O O Si O O O Si O O O Si O O Si Si O O O O Si O O O O Si O Si O Si O Si O O O O O Si O Si Si Si O O Si Si O O O O O O Si O O O O O Si O Si Si O Si O O O O Hf O Hf Hf Hf O O O O O O Hf Hf Hf O O O Hf Hf Hf O O O O O Hf O O O O Hf Hf O O Hf O Hf O O O Hf Hf O O O Hf Hf O O Hf O Hf Hf O Hf O Hf O O O O O O O O O O O O O O W O O W O O O O O O O Nd W W O Nd O O Nd O O Nd O O", "tags": "00011101010000001100100100011011000111101101111110000000010110110001011022212212211211211212211211212222111122221212121212111122212211111111222211111111111111111111111111", "positions_angstrom": [[7.484, 8.54, 6.125], [7.099, 0.85, 6.114], [1.597, 6.34, 5.783], [6.211, 1.347, 11.866], [4.661, 6.17, 11.543], [8.55, 0.341, 11.312], [4.735, 9.194, 8.792], [1.289, 7.838, 10.916], [6.748, 2.186, 5.247], [0.574, 0.587, 10.807], [2.865, 2.581, 6.25], [6.34, 3.605, 7.358], [8.898, 7.745, 6.172], [1.711, 3.65, 5.813], [1.023, 4.974, 6.424], [5.766, 0.5, 7.013], [1.099, 8.108, 15.0], [8.457, 4.962, 11.845], [5.43, 6.338, 5.889], [4.28, 2.982, 5.61], [7.798, 2.742, 10.317], [6.027, 9.98, 8.264], [9.657, 0.68, 7.944], [9.665, 4.718, 9.561], [5.428, 6.012, 7.504], [2.886, 7.628, 7.74], [1.308, 4.886, 8.026], [4.979, 4.889, 10.671], [2.357, 6.096, 14.38], [9.919, 5.189, 6.233], [6.71, 0.346, 9.457], [1.132, 6.338, 10.357], [6.574, 5.019, 8.141], [10.076, 2.051, 8.738], [5.82, 3.424, 5.817], [1.845, 2.789, 10.099], [7.296, 1.216, 10.66], [5.061, 3.689, 11.843], [1.1, 6.935, 13.816], [6.456, 7.503, 5.459], [4.336, 1.926, 10.075], [6.342, 4.948, 9.742], [7.07, 8.876, 7.673], [7.521, 6.31, 13.849], [8.764, 5.331, 13.435], [8.835, 3.918, 14.174], [8.908, 3.898, 10.749], [4.732, 2.071, 11.666], [9.791, 10.061, 10.57], [3.097, 2.569, 7.85], [2.08, 8.963, 5.654], [1.762, 10.338, 6.484], [2.645, 7.499, 6.135], [8.332, 1.097, 7.134], [2.472, 10.2, 7.928], [7.482, 9.965, 5.313], [10.321, 6.966, 8.183], [2.42, 8.69, 10.117], [4.007, 6.961, 5.446], [0.375, 5.701, 9.08], [3.589, 1.448, 12.553], [2.395, 1.121, 5.729], [9.435, 9.997, 9.008], [3.8, 4.446, 9.634], [0.201, 0.15, 6.813], [9.241, 6.435, 7.062], [7.943, 5.784, 7.753], [0.42, 2.111, 10.176], [3.154, 8.936, 8.662], [10.35, 8.622, 10.982], [3.279, 2.944, 9.37], [5.884, 4.93, 5.161], [5.679, 4.156, 22.822], [5.681, 7.657, 22.816], [8.207, 0.663, 23.017], [5.448, 7.73, 20.688], [8.204, 7.661, 23.014], [4.423, 0.656, 24.4], [5.515, 0.593, 20.64], [9.672, 4.159, 24.412], [2.953, 7.653, 23.007], [1.581, 4.149, 19.226], [4.335, 5.927, 20.938], [0.432, 0.669, 22.818], [9.076, 7.143, 18.421], [1.63, 5.844, 21.181], [4.424, 4.154, 24.405], [8.164, 2.513, 19.652], [2.836, 5.906, 19.508], [5.712, 2.408, 24.78], [6.837, 4.136, 19.258], [0.428, 4.157, 22.829], [9.673, 7.66, 24.401], [8.102, 5.73, 19.621], [0.265, 4.161, 20.707], [3.273, 2.402, 24.834], [9.618, 9.413, 20.524], [6.762, 1.136, 18.935], [0.464, 9.411, 24.763], [3.064, 0.774, 15.152], [1.841, 9.407, 23.295], [0.43, 7.655, 22.818], [2.957, 0.66, 23.009], [3.274, 9.404, 24.821], [9.606, 6.012, 20.906], [0.131, 0.641, 20.653], [2.907, 2.437, 19.486], [8.729, 9.596, 17.363], [8.523, 5.915, 24.833], [9.676, 0.661, 24.403], [5.683, 0.667, 22.82], [1.837, 2.407, 23.308], [1.602, 9.465, 21.171], [5.712, 9.408, 24.767], [4.039, 4.17, 19.151], [7.089, 5.909, 23.305], [2.858, 9.379, 19.494], [8.204, 4.16, 23.026], [1.612, 2.376, 21.103], [3.274, 5.91, 24.831], [5.396, 4.159, 20.703], [7.091, 9.411, 23.304], [9.567, 2.412, 21.108], [4.243, 7.585, 15.538], [7.04, 0.515, 17.06], [6.847, 2.36, 21.206], [4.421, 7.654, 24.395], [1.836, 5.904, 23.308], [8.525, 9.41, 24.832], [0.169, 7.782, 20.745], [0.463, 5.911, 24.779], [7.088, 2.411, 23.31], [1.484, 7.668, 19.298], [0.24, 0.869, 14.325], [6.719, 9.402, 21.105], [4.004, 3.615, 14.89], [6.854, 5.916, 21.207], [4.017, 0.622, 19.144], [4.006, 7.676, 19.168], [9.333, 4.144, 19.19], [8.525, 2.409, 24.839], [5.712, 5.908, 24.772], [0.464, 2.406, 24.782], [2.953, 4.156, 23.023], [8.575, 1.523, 16.242], [1.672, 7.802, 12.501], [7.24, 8.343, 14.236], [10.202, 6.194, 13.52], [5.507, 1.71, 16.365], [2.604, 7.557, 16.184], [9.54, 1.22, 18.88], [10.085, 2.903, 11.329], [6.235, 9.267, 17.744], [4.253, 9.413, 20.971], [5.743, 8.189, 13.329], [8.562, 8.852, 13.246], [2.44, 9.039, 17.162], [1.943, 0.054, 13.264], [7.683, 8.124, 17.676], [3.84, 2.183, 15.911], [7.447, 7.437, 16.033], [4.715, 5.886, 13.761], [1.49, 0.569, 19.078], [4.351, 2.386, 20.924], [8.678, 1.647, 14.012], [2.506, 6.189, 17.268], [2.728, 2.476, 17.266], [0.186, 0.622, 17.1], [6.678, 7.177, 18.998], [6.992, 9.948, 15.114]]}, "structure_after_r2SCAN": {"cell_angstrom": [10.5, 10.5, 30.0], "elements": "Si Si O O O O O Si O O Si O O O Si O O O Si O O Si Si O O O O Si O O O O Si O Si O Si O Si O O O O O Si O Si Si Si O O Si Si O O O O O O Si O O O O O Si O Si Si O Si O O O O Hf O Hf Hf Hf O O O O O O Hf Hf Hf O O O Hf Hf Hf O O O O O Hf O O O O Hf Hf O O Hf O Hf O O O Hf Hf O O O Hf Hf O O Hf O Hf Hf O Hf O Hf O O O O O O O O O O O O O O W O O W O O O O O O O Nd W W O Nd O O Nd O O Nd O O", "tags": "00011101010000001100100100011011000111101101111110000000010110110001011022212212211211211212211211212222111122221212121212111122212211111111222211111111111111111111111111", "positions_angstrom": [[7.484, 8.54, 6.125], [7.099, 0.85, 6.114], [1.597, 6.34, 5.783], [6.229, 1.223, 11.832], [4.856, 6.127, 11.587], [8.608, 0.235, 11.316], [4.735, 9.194, 8.792], [1.365, 7.804, 10.926], [6.748, 2.186, 5.247], [0.618, 0.544, 10.708], [2.865, 2.581, 6.25], [6.34, 3.605, 7.358], [8.898, 7.745, 6.172], [1.711, 3.65, 5.813], [1.023, 4.974, 6.424], [5.766, 0.5, 7.013], [1.076, 7.965, 14.996], [8.466, 4.852, 11.89], [5.43, 6.338, 5.889], [4.28, 2.982, 5.61], [7.849, 2.662, 10.336], [6.027, 9.98, 8.264], [9.657, 0.68, 7.944], [9.683, 4.703, 9.605], [5.428, 6.012, 7.504], [2.886, 7.628, 7.74], [1.308, 4.886, 8.026], [5.053, 4.818, 10.711], [2.457, 6.08, 14.485], [9.919, 5.189, 6.233], [6.75, 0.312, 9.448], [1.198, 6.31, 10.334], [6.574, 5.019, 8.141], [10.076, 2.051, 8.738], [5.82, 3.424, 5.817], [1.85, 2.816, 10.08], [7.358, 1.132, 10.686], [5.134, 3.586, 11.82], [1.177, 6.847, 13.802], [6.456, 7.503, 5.459], [4.313, 1.872, 10.063], [6.39, 4.897, 9.736], [7.07, 8.876, 7.673], [7.769, 6.271, 13.912], [8.917, 5.206, 13.443], [9.033, 3.794, 14.17], [8.94, 3.825, 10.774], [4.781, 1.978, 11.641], [9.861, 10.004, 10.534], [3.097, 2.569, 7.85], [2.08, 8.963, 5.654], [1.762, 10.338, 6.484], [2.645, 7.499, 6.135], [8.332, 1.097, 7.134], [2.472, 10.2, 7.928], [7.482, 9.965, 5.313], [10.321, 6.966, 8.183], [2.492, 8.652, 10.123], [4.007, 6.961, 5.446], [0.378, 5.694, 9.094], [3.67, 1.32, 12.553], [2.395, 1.121, 5.729], [9.432, 9.976, 8.98], [3.85, 4.425, 9.675], [0.201, 0.15, 6.813], [9.241, 6.435, 7.062], [7.943, 5.784, 7.753], [0.459, 2.074, 10.166], [3.154, 8.936, 8.662], [10.424, 8.552, 10.868], [3.297, 2.937, 9.377], [5.884, 4.93, 5.161], [6.669, 4.44, 22.926], [6.672, 7.941, 22.92], [9.197, 0.947, 23.12], [6.434, 8.028, 20.82], [9.194, 7.945, 23.117], [5.413, 0.94, 24.504], [6.5, 0.884, 20.784], [10.662, 4.443, 24.515], [3.943, 7.937, 23.11], [2.559, 4.447, 19.322], [5.292, 6.233, 21.004], [1.422, 0.953, 22.922], [9.764, 6.928, 17.925], [2.611, 6.157, 21.252], [5.414, 4.438, 24.509], [9.151, 2.76, 19.783], [3.803, 6.22, 19.574], [6.703, 2.692, 24.883], [7.794, 4.386, 19.343], [1.418, 4.44, 22.932], [10.663, 7.944, 24.504], [9.056, 5.962, 19.622], [1.243, 4.441, 20.794], [4.263, 2.686, 24.938], [10.622, 9.662, 20.6], [7.748, 1.322, 19.045], [1.454, 9.695, 24.866], [4.206, 1.154, 15.198], [2.831, 9.691, 23.399], [1.421, 7.939, 22.922], [3.947, 0.943, 23.113], [4.264, 9.688, 24.924], [10.594, 6.362, 20.816], [1.118, 0.914, 20.742], [3.891, 2.73, 19.575], [9.649, 9.71, 17.527], [9.513, 6.198, 24.937], [10.666, 0.944, 24.507], [6.674, 0.95, 22.924], [2.827, 2.69, 23.412], [2.591, 9.766, 21.289], [6.702, 9.691, 24.871], [5.013, 4.482, 19.22], [8.079, 6.193, 23.409], [3.861, 9.683, 19.666], [9.194, 4.444, 23.129], [2.586, 2.645, 21.164], [4.264, 6.193, 24.935], [6.364, 4.468, 20.798], [8.081, 9.695, 23.407], [10.546, 2.687, 21.23], [4.254, 7.961, 15.014], [7.893, 0.753, 17.198], [7.815, 2.619, 21.302], [5.412, 7.938, 24.499], [2.826, 6.188, 23.411], [9.516, 9.694, 24.935], [1.207, 8.075, 20.875], [1.453, 6.195, 24.883], [8.079, 2.694, 23.414], [2.485, 8.013, 19.36], [1.105, 0.868, 14.697], [7.698, 9.706, 21.218], [4.965, 4.036, 14.992], [7.831, 6.188, 21.264], [5.022, 0.89, 19.258], [5.018, 7.998, 19.243], [10.305, 4.369, 19.311], [9.515, 2.693, 24.943], [6.702, 6.192, 24.876], [1.455, 2.69, 24.886], [3.943, 4.439, 23.126], [9.456, 1.642, 16.392], [1.767, 7.711, 12.501], [7.892, 8.547, 14.247], [10.39, 5.978, 13.421], [6.518, 2.082, 16.495], [2.774, 7.591, 15.962], [10.496, 1.449, 19.033], [10.135, 2.845, 11.346], [7.08, 9.426, 17.482], [5.233, 9.697, 21.138], [6.34, 8.41, 13.418], [9.215, 8.659, 13.17], [2.483, 9.264, 16.605], [2.851, -0.173, 13.934], [8.568, 8.284, 17.602], [4.866, 2.576, 16.002], [8.202, 7.653, 15.91], [5.285, 6.179, 13.744], [2.484, 0.796, 19.117], [5.317, 2.693, 21.008], [9.53, 1.617, 14.179], [3.106, 6.491, 17.244], [3.765, 2.791, 17.367], [1.046, 0.686, 17.198], [7.782, 7.662, 19.184], [7.955, 10.254, 14.949]]}, "notes_on_the_results": {"known_limit": "Where our DFT code holds a lanthanide's 4f shell in the core, it uses pslibrary's PAW files with an added f projector. That projector was set by agreement with VASP, so a repeat in VASP isn't wholly independent. "}, "run_times": ["melt and quench of 2 cells with the learned potential PET-MAD, 64 runs (170 atoms): 2,180 to 5,684 s each on 4 vCPUs (AMD EPYC, Intel Xeon).", "r²SCAN relaxation in our DFT code, 128 runs (170 atoms): 143 to 1,262 s each on 16 vCPUs (AMD EPYC, Intel Xeon).", "HSE06 single point in our DFT code, 4 runs (170 atoms): 430 to 771 s each on 16 vCPUs (AMD EPYC, Intel Xeon)."]}